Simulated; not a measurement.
{"formula": "MnPt5Ga", "space_group": "P4/mmm", "property": "magnetocrystalline anisotropy and orbital moments", "method": {"name": "r²SCAN with spin–orbit coupling, in the projected form, by second variation, summed by tetrahedra", "program": "dft", "known_error": "On 20 ferromagnetic metals in our tests, given their measured structures and orders, it had the measured easy direction for 16 and the anisotropy constant within a factor of two for 10, but another order can reverse its sign. r²SCAN has no unique form for spins that can tilt. On 60 random magnets with small cells, in the DFT code but with smearing, older PAW data and coarser k-meshes, the spin–orbit part in its multicollinear form, which we trust less, differed from the projected form's by a median of 21%, and had the other sign for 6. In the projected form, second variation came within 10% of self-consistent runs for 56 of the 58 of those that had both."}, "notes": ["With so heavy an element, second variation can be a third off a self-consistent result.", "The anisotropy is for 0 K, and includes the dipolar energy. We haven't tested the orbital moments against measurements.", "An element's sites are numbered as they come in the structure.", "The remaining notes are on the crystal's structure and ground state.", "r²SCAN can give a metal moments that are too large, or that the real one lacks, and can choose the wrong order."], "structure": {"cell": {"a": 3.903, "c": 7.225}, "sites": [["Mn", "1a", 0, 0, 0], ["Pt", "1c", 0.5, 0.5, 0], ["Pt", "4i", 0, 0.5, 0.2735], ["Ga", "1d", 0.5, 0.5, 0.5]], "relaxed_in": "r²SCAN", "starting_structure": "a calculated one from the Alexandria database"}, "values": {"anisotropy_constant_MJ_per_m3": -5.76, "anisotropy_energy_meV_per_magnetic_atom": -4.0, "easy_plane_at_right_angles_to": "c", "direction_is_clear_of_the_k_point_error": true, "field_that_turns_it_out_of_the_plane_T": 32, "spin_magnetisation_T": 0.46, "orbital_moments_μB": {"spins along c": {"Mn": 0.035, "Pt1": -0.024, "Pt2": 0.0, "Ga": -0.003}, "spins along a": {"Mn": 0.028, "Pt1": -0.003, "Pt2": 0.002, "Ga": 0.001}}}, "ground_state": {"method": "r²SCAN", "program": "dft", "energy_above_hull_meV_per_atom": 70, "magnetic_order": "ferromagnetic"}, "notes_on_the_results": {"notes": ["Spin–orbit coupling is added to the collinear state by second variation. In r²SCAN the spin moments within atomic spheres are Mn 4.04, Pt1 0.13, Pt2 0.07, Ga −0.03 μB.", "The spins lie in the plane at right angles to c. Along c they cost 3.96 meV per magnetic atom more, so K = −5.76 MJ/m³, to within about 0.91 from the k-points and how they are summed.", "In meV per magnetic atom, the energy along a less that along c is made of −2.66 from spin–orbit coupling in second variation with smearing, −1.25 from removing the smearing and −0.06 from the dipolar fields between the atoms (without a sample's shape). Half the change in each element's spin–orbit energy is Mn +0.02, Pt −1.17, Ga +0.02. That splits what two elements cause together equally between them, and would add up to the first part if second order were exact. Here the shares add up to −1.13, which is far from it, so they are at best a rough guide to which element causes the anisotropy.", "Orbital moments are means over a site's atoms, projected on orthogonalised (Löwdin) atomic orbitals, in second variation, and positive where parallel to the atom's spin.", "As a magnet it has no easy axis, and so no magnetic hardness.", "The dipolar part is summed over the spin density of the run without spin–orbit coupling. It leaves out each atom's field on itself, taking an atom to be all the points that lie nearest to it.", "In its projected form, r²SCAN sees the spin density only along the direction that is being tested, so a tilt of the spins away from that direction has no exchange field.", "By the DFT code's own check, second variation's spin–orbit part may be off even in sign, through terms of higher order in the coupling or too coarse a k-mesh.", "The finest k-mesh has 11,664 points. The directions' energies are summed on it by tetrahedra, which have no smearing but converge more slowly with the k-mesh. The density, the spin and orbital moments and the elements' shares have a Gaussian smearing of 0.1 eV. The PAW data and the cutoff, of 627 eV, are the defaults of the DFT code."]}, "run_times": {"this_property": ["r²SCAN single point (7 atoms, 432 k-points, spin-polarised): 50 s on 4 vCPUs (Intel Xeon).", "NumPy and SciPy, dipolar sum over the spin density: 7 s on 4 vCPUs (Intel Xeon).", "r²SCAN single point with force-theorem magnetic anisotropy, continued from the converged state, 2 runs (7 atoms, 432 k-points, spin-polarised): 5.8 min (3,456-point k-mesh for the non-self-consistent bands) and 15 min (11,664-point k-mesh for the non-self-consistent bands) on 4 vCPUs (Intel Xeon).", "Together these used 88 vCPU-minutes."]}}